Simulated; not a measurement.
{"formula": "K3(SeO4)F", "space_group": "I4/mcm", "property": "dielectric response", "method": {"name": "r²SCAN perturbation theory, at 0 K", "program": "dft", "known_error": "In our tests against measurements, in r²SCAN, electronic permittivities of main-group and closed-shell compounds were typically 4% too high (65 crystals), and static ones under 20 were 4% off (85, mostly measured at room temperature)."}, "notes": ["The indices and the reflectance, at normal incidence, hold well below the gap and above the vibrations, and the polarisability is by Clausius and Mossotti's relation. A single permittivity is a mean over directions, and the single index and the reflectance follow from the mean electronic permittivity. The principal indices are listed lowest first, and the birefringence is their spread.", "Tensors have x along a and y in the plane of a and b, and a Born tensor is that of the atom at its site's listed position, with a row for each direction of the field. An element's sites are numbered in the structure's order.", "The listed frequencies are harmonic, at Γ and transverse, with each degenerate set given once. Stability away from Γ wasn't calculated.", "The remaining notes are on the crystal's structure and ground state.", "The gap in r²SCAN is typically 20 to 30% too narrow, by our tests."], "structure": {"cell": {"a": 7.282, "c": 11.429}, "sites": [["K", "4a", 0, 0, 0.25], ["K", "8h", 0.1875, 0.6875, 0], ["Se", "4b", 0, 0.5, 0.25], ["O", "16l", 0.1286, 0.6286, 0.3356], ["F", "4c", 0, 0, 0]], "relaxed_in": "r²SCAN", "starting_structure": "a calculated one from the Materials Project"}, "values": {"static_permittivity": 7.26, "electronic_permittivity": 2.33, "ionic_permittivity": 4.93, "refractive_index": 1.53, "principal_refractive_indices": [1.523, 1.523, 1.533], "birefringence": 0.011, "reflectance_below_the_gap": 0.043, "electronic_polarisability_Å3_per_formula_unit": 11.1, "static_permittivity_tensor": [[6.49, 0, 0], [0, 6.49, 0], [0, 0, 8.82]], "electronic_permittivity_tensor": [[2.32, 0, 0], [0, 2.32, 0], [0, 0, 2.35]], "born_charges_e": [{"site": "K1", "mean": 1.17, "tensor": [[1.23, 0, 0], [0, 1.23, 0], [0, 0, 1.05]]}, {"site": "K2", "mean": 1.21, "tensor": [[1.17, 0.07, 0], [0.07, 1.17, 0], [0, 0, 1.27]]}, {"site": "Se", "mean": 3.02, "tensor": [[2.98, 0, 0], [0, 2.98, 0], [0, 0, 3.11]]}, {"site": "O", "mean": -1.35, "tensor": [[-1.34, -0.3, -0.31], [-0.3, -1.34, -0.31], [-0.32, -0.32, -1.38]]}, {"site": "F", "mean": -1.2, "tensor": [[-1.21, 0.09, 0], [-0.09, -1.21, 0], [0, 0, -1.18]]}], "infrared_active_frequencies_cm-1": [63, 87, 105, 116, 127, 149, 164, 199, 212, 398, 411, 871, 880], "permittivity_that_each_adds": [0.06, 1.34, 0.96, 0.04, 0.01, 0.83, 0.67, 0.49, 0.11, 0.17, 0.07, 0.12, 0.06], "other_optical_frequencies_cm-1": [57, 66, 73, 84, 99, 100, 106, 128, 128, 131, 136, 150, 173, 182, 306, 326, 327, 356, 406, 423, 850, 850, 880, 887], "highest_polar_longitudinal_frequency_cm-1": 918}, "ground_state": {"method": "r²SCAN", "program": "dft", "energy_above_hull_meV_per_atom": 0, "magnetic_order": "none"}, "notes_on_the_results": {"notes": ["Of the 4.93 that the ions add to the mean permittivity, 1.34 comes from the vibration at 87 cm⁻¹ (kinetic energy 70% K and 25% F), 0.96 from that at 105 cm⁻¹ (66% K, 16% Se and 15% O) and 0.83 from that at 149 cm⁻¹ (86% K). The polar vibrations' mean frequency, weighted by what each adds and taken over inverse squares, is 119 cm⁻¹.", "The lowest optical vibration's kinetic energy is 44% O, 41% Se and 16% K, and the highest one's 78% O and 22% Se.", "The structure's symmetry forbids piezoelectricity."]}, "run_times": {"this_property": ["r²SCAN DFPT Γ-point phonons, permittivity and Born charges with their ground state (18 atoms, 32 k-points, further k-points of its own for the field's response): 17 s on 16 vCPUs (AMD EPYC)."]}}